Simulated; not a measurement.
{"formula": "Ca2LaAl", "space_group": "P4mm", "property": "electric field gradients and quadrupole couplings", "method": {"name": "r²SCAN", "program": "dft", "known_error": "In our tests on 74 crystals, 83 quadrupole couplings of various elements lay typically 10% from the measured ones, and within 25% four times in five, though small ones can be far off."}, "notes": ["The gradients are for atoms at rest. Vzz is the tensor's principal value of largest size. A coupling is the size of eQVzz/h, for the isotope's tabulated quadrupole moment Q (Stone, IAEA, INDC(NDS)-0833, 2021). A site's number counts its element's sites in the structure's order."], "caution": "Some of these results are doubtful; see the notes after them.", "structure": {"cell": {"a": 3.732, "c": 9.94}, "sites": [["Ca", "1a", 0, 0, 0], ["Ca", "1b", 0.5, 0.5, 0.3084], ["La", "1a", 0, 0, 0.6216], ["Al", "1b", 0.5, 0.5, 0.8099]], "relaxed_in": "r²SCAN", "starting_structure": "a calculated one from the Alexandria database"}, "values": {"sites": {"Ca1": {"Vzz_1e21_V_per_m2": -0.6, "asymmetry": 0.0, "isotope": "43Ca", "quadrupole_coupling_size_MHz": 0.591, "highest_NQR_line_MHz": 0.127}, "Ca2": {"Vzz_1e21_V_per_m2": -0.36, "asymmetry": 0.0, "isotope": "43Ca", "quadrupole_coupling_size_MHz": 0.35, "highest_NQR_line_MHz": 0.075}, "La": {"Vzz_1e21_V_per_m2": -3.63, "asymmetry": 0.0, "isotope": "139La", "quadrupole_coupling_size_MHz": 18.1, "highest_NQR_line_MHz": 3.88}, "Al": {"Vzz_1e21_V_per_m2": -1.12, "asymmetry": 0.0, "Vzz_axis": "along c", "isotope": "27Al", "quadrupole_coupling_size_MHz": 3.96, "highest_NQR_line_MHz": 1.19}}}, "ground_state": {"method": "r²SCAN", "program": "dft", "energy_above_hull_meV_per_atom": 99, "magnetic_order": "none"}, "notes_on_the_results": {"notes": ["By Löwdin's projections, Al's p orbital along the axis of Vzz holds 0.90 electrons, and the two across it 0.72 each on average. These counts move charge from anions to cations, so they compare only between sites with like neighbours, and to about 0.03 electron. In our tests an imbalance of under 0.2 electron followed the gradient poorly.", "At Ca1, Ca2 and La, a coarser mesh of k-points may change the gradient by up to a quarter, or by 0.04 × 10²¹ V/m² where it is small."]}, "run_times": {"this_property": ["r²SCAN single point with electric field gradients (4 atoms, 7,056 k-points): 31 s on 16 vCPUs (Intel Xeon).", "r²SCAN single point with electric field gradients (4 atoms, 2,890 k-points): 19 s on 4 vCPUs (AMD EPYC).", "r²SCAN single point (4 atoms, 1,568 k-points): 50 s on 4 vCPUs (Intel Xeon).", "Together these used 13 vCPU-minutes."]}}